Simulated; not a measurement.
{"series": "Capture at the (+1/0) level of F on a group-IV site, in several hosts", "what_changes": "the host", "about": "These values are gathered from the members' own records, and the series may have further members that aren't given here. A pair of members is compared in the methods that have both. The methods disagree on it if two put it in opposite orders, each by more than any stated margin, and it's otherwise too close to tell if one is within that margin. Signs are counted likewise. A percentage is null where the mean size is within the margin. Agreement between methods doesn't show that they're right.", "quantities": [{"quantity": "the level above the valence band, in eV", "methods_and_checks": ["DFT, in supercells of 120 to 224 sites, with the screened hybrid HSE06, r²SCAN with 1/ε∞ of exact exchange (DD-r²SCAN), the middle-range hybrid HISS and plain r²SCAN. Each has its own band edges and its own curves, along the line between the two charges' minima. A small v is a vacancy. HSE06's levels passed their lab check, missing 55 measured ones, mostly in Si, Ge and GaN, by 0.13 eV on average (10% of the gap), while HISS's and r²SCAN's failed it. HSE06's differences within a host missed by 0.14 eV, nearly their own mean size, its only three in oxides were about 0.4 eV too shallow, and no gate oxide or silicon nitride was checked."], "members": [{"member": "F_C in 4H-SiC", "note": "It lies on the quasi-cubic site of C.", "HSE06": 2.87, "DD-r²SCAN": 2.98, "HISS": 3.26, "r²SCAN": 2.41}, {"member": "F_C in diamond", "note": "Its own record has further notes.", "HSE06": 1.24, "DD-r²SCAN": 1.17, "HISS": 1.33, "r²SCAN": 0.84}], "agreement": {"margin": 0.03, "all methods": {"on_each_member's_sign": {"agree": 2, "disagree": 0}, "on_each_pair's_order": {"agree": 1, "disagree": 0}}, "DD-r²SCAN against HSE06": {"on_each_member's_sign": {"agree": 2, "disagree": 0}, "on_each_pair's_order": {"agree": 1, "disagree": 0}, "mean_difference": 0.02, "mean_absolute_difference_as_percent_of_the_mean_size": 4.4, "mean_absolute_difference_in_changes_between_members_as_percent_of_their_mean_size": 11.0}, "HISS against HSE06": {"on_each_member's_sign": {"agree": 2, "disagree": 0}, "on_each_pair's_order": {"agree": 1, "disagree": 0}, "mean_difference": 0.24, "mean_absolute_difference_as_percent_of_the_mean_size": 11.7, "mean_absolute_difference_in_changes_between_members_as_percent_of_their_mean_size": 18.4}, "r²SCAN against HSE06": {"on_each_member's_sign": {"agree": 2, "disagree": 0}, "on_each_pair's_order": {"agree": 1, "disagree": 0}, "mean_difference": -0.43, "mean_absolute_difference_as_percent_of_the_mean_size": 20.9, "mean_absolute_difference_in_changes_between_members_as_percent_of_their_mean_size": 3.7}}}, {"quantity": "the mean of the two charges' relaxation energies, in eV", "methods_and_checks": ["DFT, in supercells of 120 to 224 sites, with the screened hybrid HSE06, r²SCAN with 1/ε∞ of exact exchange (DD-r²SCAN), the middle-range hybrid HISS and plain r²SCAN. Each has its own band edges and its own curves, along the line between the two charges' minima. A small v is a vacancy. These missed their lab check: 20 in HSE06, mostly in GaN, were too large by 0.17 eV on average (53% of their mean), as an offset and not a factor, though changes within a host were good to 28%."], "members": [{"member": "F_C in 4H-SiC", "note": "It lies on the quasi-cubic site of C. HSE06's, DD-r²SCAN's, HISS's and r²SCAN's rest on an extended curve.", "HSE06": 0.57, "DD-r²SCAN": 0.71, "HISS": 0.73, "r²SCAN": 0.63}, {"member": "F_C in diamond", "note": "Its own record has further notes.", "HSE06": 0.2, "DD-r²SCAN": 0.26, "HISS": 0.62, "r²SCAN": 0.13}], "agreement": {"margin": 0.03, "all methods": {"on_each_member's_sign": {"agree": 2, "disagree": 0}, "on_each_pair's_order": {"agree": 1, "disagree": 0}}, "DD-r²SCAN against HSE06": {"on_each_member's_sign": {"agree": 2, "disagree": 0}, "on_each_pair's_order": {"agree": 1, "disagree": 0}, "mean_difference": 0.1, "mean_absolute_difference_as_percent_of_the_mean_size": 26.0, "mean_absolute_difference_in_changes_between_members_as_percent_of_their_mean_size": 21.6}, "HISS against HSE06": {"on_each_member's_sign": {"agree": 2, "disagree": 0}, "on_each_pair's_order": {"agree": 1, "disagree": 0}, "mean_difference": 0.29, "mean_absolute_difference_as_percent_of_the_mean_size": 75.3, "mean_absolute_difference_in_changes_between_members_as_percent_of_their_mean_size": 70.3}, "r²SCAN against HSE06": {"on_each_member's_sign": {"agree": 2, "disagree": 0}, "on_each_pair's_order": {"agree": 1, "disagree": 0}, "mean_difference": -0.005, "mean_absolute_difference_as_percent_of_the_mean_size": 16.9, "mean_absolute_difference_in_changes_between_members_as_percent_of_their_mean_size": 35.1}}}]}